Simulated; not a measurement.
{"title": "Cl₂ breaking the Ge–Ge chain bond of (*Ge)(*GeH)₂GeCl, on Ge(110), with one H on each top Ge atom", "sort": "cleavage of a chain bond", "process": "chemical etching, by neutral molecules or atoms in a vacuum, with no ions, light or solvent", "equation": "(*Ge)(*GeH)₂GeCl + Cl₂(g) → (*Ge)(*GeH)GeCl₂ + *GeHCl", "notation": "A star marks an atom that is bound to the rest of the solid, a dot a dangling bond, and (g) one molecule or atom in the gas.", "surface": "Ge(110), with one H on each top Ge atom. On the reacting Ge atom, Cl took the place of H.", "molecules": ["Cl₂, chlorine"], "series": [{"series": "A molecule breaks one of a surface atom's bonds (the proton's relay: none; the surface: Ge(110), with one H on each top Ge atom; the site: 1; the bond: to *GeH (a chain bond); the atom's end groups: Cl; the atom's bonds to the solid: 3)", "what_changes": "the etchant", "here": "Cl₂"}, {"series": "A molecule breaks one of a surface atom's bonds (the etchant: Cl₂; the proton's relay: none; the surface: Ge(110), with one H on each top Ge atom; the site: 1; the atom's end groups: Cl; the atom's bonds to the solid: 3; the kind of bond: one to the solid)", "what_changes": "the bond", "here": "to *GeH (a chain bond)"}, {"series": "A molecule breaks one of a surface atom's bonds (the etchant: Cl₂; the proton's relay: none; the surface: Ge(110), with one H on each top Ge atom; the site: 1; the bond: to *GeH (a chain bond); the atom's bonds to the solid: 3)", "what_changes": "the atom's end groups", "here": "Cl"}, {"series": "A molecule breaks one of a surface atom's bonds (the etchant: Cl₂; the proton's relay: none; the atom's end groups: Cl; the atom's bonds to the solid: 3; the kind of bond: one to the solid)", "what_changes": "the surface and its site, and where an atom has unlike bonds the one that breaks", "here": "Ge(110), with one H on each top Ge atom; site 1; (*Ge)(*GeH)₂GeCl; bond to *GeH (a chain bond)"}, {"series": "A molecule breaks one of a surface atom's bonds (the etchant: Cl₂; the proton's relay: none; the surface: Ge(110), with one H on each top Ge atom; the site: 1; the atom's end groups at first: Cl; the kind of bond: one to the solid; the earlier steps' gas: HCl)", "what_changes": "the number of earlier steps on that atom, and where an atom has unlike bonds the one that breaks", "here": "0, (*Ge)(*GeH)₂GeCl, bond to *GeH (a chain bond)"}, {"series": "A molecule breaks one of a surface atom's bonds (the etchant: X₂; the proton's relay: none; the surface: Ge(110), with one H on each top Ge atom; the site: 1; the bond: to *GeH (a chain bond); the atom's end groups: X; the atom's bonds to the solid: 3)", "what_changes": "the halogen X", "here": "Cl"}], "method": {"slab": "The slab was cut from the bulk crystal, with 5 atomic layers and an H-capped back. The lowest layer and its H are held. For this record DFT relaxed all but the 24 held atoms of the slab's 84 (Ge₆₀H₂₃Cl), in a periodic cell of 12.00 by 11.31 Å at 90° (1.36 nm²) that is 25 Å high. The cell's sides and the held atoms' places were set beforehand, with our DFT code, another plane-wave PAW code.", "dft": "Plane-wave PAW DFT in VASP 6.6.1, with a cutoff of 500 eV, a 2×2 mesh of k-points shifted from Γ by 0.5 and 0.5 of a step, Gaussian smearing of 0.01 eV and a dipole correction. Each gas is one molecule in a box, at the same cutoff. The PAW datasets are VASP's Cl_h, Ge_GW, Ge_d and H_GW, whose projectors are applied in real space on slabs. Of an element's two, the one with the d shell as valence is for its atoms in the bonds that the search named, those that leave, those bound to N, O or F before the step, and a gas's. Structures were converged on r²SCAN+rVV10's own forces, to 0.03 eV/Å unless a doubt says otherwise, by our optimiser, in which a learned potential only chooses the next point. A few later relaxations took BFGS steps instead. Each energy is then a single point from a fresh start, with its total moment held at a whole number. Where a closed shell on a slab had orbitals that polarise easily, or a narrow gap, a start with opposed moments was tried too, and a triplet if that won, if the gap was narrow or, in r²SCAN+rVV10, if one atom had filled and empty levels close together. A molecule with a small gap was tried at other total moments. Other methods began from r²SCAN+rVV10's moments, and on a slab kept an open shell's total. The lowest state is given, and that search can miss a lower one. The values in HSE06-D3(BJ), rev-vdW-DF2 and RPBE are such single points on r²SCAN+rVV10's structures, and not those methods' own minima or saddles. RPBE has no dispersion term, so can put a state that dispersion binds, as it does a large adsorbed molecule, far too high. Short launches in RPBE start each run, seed its spins, and print the charges of r²SCAN+rVV10's orbitals, which they then hold still. Their energies and forces, of which VASP can warn, aren't used. HSE06's exact exchange is on VASP's coarser grid (PRECFOCK = Fast), which by an estimate puts about 1% of such cases off by 0.02 to 0.05 eV, or over 10% of a small value.", "search": "Paths were searched with the potential PET-MAD (PET-MAD-S 1.6, learned from r²SCAN without spin), with D3(BJ) added. From 2 choices of reacting atoms it relaxed 80 poses with the bonds half made, tried to climb from 6 of them to saddles, and drove the bonds from 26 other starts, and found 0 paths. A path, or another reaction altogether, may exist. Beside those counts, a second search from 26 new starts, with another learned potential, offered DFT no further path. Paths that begin after some other reaction were refused. That was so for 22 of the first search's tries, so another reaction may come first. Products with no other broken bond were also sought from every side of the bond. A further try sought open lines along which to lead the etchant to the bond, but none looked promising in PET-MAD, so DFT followed none.", "zero_point_terms": "They are harmonic, from the vibrations of 12 atoms at and around the reacting bonds, with all the others held. DFT's are from central differences of 0.03 Å, which soften the turning of an X–H, so that a free H₂'s or HF's reads up to about 200i cm⁻¹. "}, "known_errors": ["Where 17 saddles from the same search were set against experiments, mostly for small molecules on silicon and metals, r²SCAN+rVV10's energy from the gas was off by 0.38 eV on average (70% of their mean size), and too low in 16. Against seven measured activation energies of eliminations from silanes, halodisilanes and germanes in the gas, r²SCAN+rVV10 with zero-point terms was off by 0.18 eV on average (8%), and missed our mark on the changes between like reactions (0.28 eV off, or about 100% of their mean size). On those molecules ωB97M-V (7%) and CCSD(T) (5%) met our marks. The highest step of one atom's removal didn't predict the measured activation energies of eight whole etches of Si and SiO₂, and missed our mark. Three of those, all by halogens or their atoms, had a stage for which no path to a stable product was found, and the other five were off by 0.8 eV on average (about 80%). These checks, and any counts of repeated searches, are from calculations in our DFT code, another code. The quickest 26 of 28 steps that were searched afresh in both codes had the same sort of outcome, though in one a search found only a part of the path. Their r²SCAN+rVV10 barriers and other energies differed by a mean 0.018 eV (under 2%), and by at most 0.05 eV but for two reaction energies (0.13 and 0.28 eV), whose searches probably found different products. The other 2 weren't compared.", "In a random 44 steps with a whole barrier, a harder search from another seed moved that by a mean 0.04 eV (3%), and lowered no highest saddle by over 0.05 eV, but in two it found only a barrier 0.3 or 0.5 eV (5 or 48%) higher. Of eight with a partial or stray path, it lowered one by 1.05 eV (75% of those barriers' mean). Of 11 with no barrier, it gave a saddle in one. ", "Energies are electronic ones, extrapolated to no smearing, with no zero-point, thermal or entropy terms and no spin–orbit coupling. They hold for this slab and coverage, and the slab's size wasn't varied for this case."], "doubts": ["In this step both of the molecule's halves form new bonds. A step in which one atom is taken and the rest escapes as a radical wasn't searched, and may be easier.", "Some of these results are doubtful; see the notes after them."], "reacting_bonds": {"mechanism_searched": "The reacting Ge atom gains Cl, and the Ge atom from which it parts gains Cl.", "where_the_product's_search_began": "directly", "bonds_to_form": ["Ge49–Cl85", "Ge55–Cl86"], "bonds_to_break": ["Cl85–Cl86", "Ge49–Ge55"]}, "outcome": "No path for this step was found, so the barrier is unknown. The search ended thus: “The search with the potential found no path.” The product is the lowest that a separate search with the potential found, relaxed by DFT. That was the first search's, and a lower one was then found. But a freer search for the etchant's first reaction there, which has a record of its own, did find a path on which this bond parts.", "values": [{"quantity": "barrier", "definition": "No path was found.", "eV": null}, {"quantity": "reaction energy, with further reactions", "definition": "The energy of the surface after the step less that of the reactants apart. It's negative where the step releases energy. It isn't that of the equation as written, since other bonds have changed too (in the surface after the step, Ge45–Ge49 parted).", "eV": {"r²SCAN+rVV10": -0.83, "HSE06-D3(BJ)": -0.63, "rev-vdW-DF2": -1.07, "RPBE": -0.66}, "agreement": "The slab's 3 methods with dispersion agree on the sign, and span 0.44 eV, or 53% of r²SCAN+rVV10's value. RPBE, without dispersion, has the same sign as r²SCAN+rVV10.", "zero_point_term_to_add_eV": {"r²SCAN+rVV10": 0.0}}, {"quantity": "reaction energy to the lowest product found", "definition": "The same equation's energy, to the lowest product found, which was built from another form of it by exchanging the places of unlike groups on one or two atoms, and relaxed by DFT. No path to that product was calculated. This case's series take this value. Its route or site: directly. In it Ge49 is bonded to Cl84, Cl85, Ge55 and Ge45; Ge57 is bonded to H80, Cl86, Ge40 and Ge51; Cl85 is bonded to Ge49; Cl86 is bonded to Ge57.", "eV": {"r²SCAN+rVV10": -1.55, "HSE06-D3(BJ)": -1.52, "rev-vdW-DF2": -1.36, "RPBE": -0.47}, "agreement": "The slab's 3 methods with dispersion agree on the sign, and span 0.19 eV, or 12% of r²SCAN+rVV10's value. RPBE, without dispersion, has the same sign as r²SCAN+rVV10."}], "states": {"about": "All of these are r²SCAN+rVV10's, unless a key names another method. An atom's number is its place in the cell, and a bonded neighbour is any atom within about 1.3 times the sum of the covalent radii, which at a saddle can be a mere contact. Energies count from the surface before the step, with any arriving gas far away. Stiff vibrations are the harmonic ones above 1300 cm⁻¹, of the atoms around the reacting bonds alone. A slab's gap and edges are those of the whole thin slab at its k-points, surface states and underside included, so they aren't the material's own. Those points omit Γ, so they can overstate even the slab's gap, and serve only to compare states. Where a molecule has no bound empty level, its LUMO is a state of its box. The dipole is the whole cell's, and is positive where its positive end is on top. Bader's charges are left out where their basins were doubtful, and on a slab with covalent bonds between like atoms, where their signs can mislead. Hirshfeld's are on another scale, and are usually several times smaller. ", "in_order": [{"state": "the surface before the step", "is": "a minimum", "lengths_Å": {"Ge49–Ge55": 2.43}, "stiff_vibrations_per_cm": [2049, 2051, 2076], "bonded_neighbours_Å": {"Ge49": "Cl84 2.21, Ge55 2.43, Ge57 2.43, Ge45 2.44", "Ge55": "H78 1.54, Ge53 2.43, Ge49 2.43, Ge38 2.44"}, "hirshfeld_charges_e": {"Ge49": 0.1, "Ge55": 0.05}, "gap_eV": {"r²SCAN+rVV10": 2.13, "HSE06-D3(BJ)": 2.47}, "band_edges_from_the_vacuum_eV": {"r²SCAN+rVV10": {"highest_filled": -5.2, "lowest_empty": -3.08}, "HSE06-D3(BJ)": {"highest_filled": -5.37, "lowest_empty": -2.9}}, "dipole_e_Å": -0.18}, {"state": "the arriving gas", "is": "a molecule of Cl₂", "lengths_Å": {"Cl85–Cl86": 1.99}, "bonded_neighbours_Å": {"Cl85": "Cl86 1.99", "Cl86": "Cl85 1.99"}, "hirshfeld_charges_e": {"Cl85": 0.0, "Cl86": 0.0}, "homo_lumo_gap_eV": {"r²SCAN+rVV10": 3.5, "HSE06-D3(BJ)": 4.8}}, {"state": "the surface after the step", "is": "a minimum", "energy_eV": -0.83, "lengths_Å": {"Ge49–Cl85": 2.26, "Ge55–Cl86": 2.39, "Cl85–Cl86": 4.9, "Ge49–Ge55": 4.13}, "stiff_vibrations_per_cm": [1989, 2059, 2089], "bonded_neighbours_Å": {"Ge49": "Cl84 2.26, Cl85 2.26, Ge57 2.62", "Ge55": "H78 1.54, Cl86 2.39, Ge53 2.42, Ge38 2.44", "Cl85": "Ge49 2.26", "Cl86": "Ge45 2.39, Ge55 2.39"}, "hirshfeld_charges_e": {"Ge49": 0.15, "Ge55": 0.18, "Cl85": -0.21, "Cl86": 0.0}, "gap_eV": {"r²SCAN+rVV10": 1.36, "HSE06-D3(BJ)": 1.77}, "band_edges_from_the_vacuum_eV": {"r²SCAN+rVV10": {"highest_filled": -5.97, "lowest_empty": -4.61}, "HSE06-D3(BJ)": {"highest_filled": -6.2, "lowest_empty": -4.42}}, "dipole_e_Å": -0.95, "other_bonds_since_the_reactants": "Ge45–Cl86 formed, and Ge45–Ge49 parted"}]}, "structures": {"about": "Positions in Å of the reacting groups and the atoms that hold them, with the vacuum along +z. The minima and saddles are r²SCAN+rVV10's. The slab is periodic in its plane, so two bonded atoms may be printed a cell apart.", "the surface before the step": "Ge38 3.99 4.25 13.22; Ge45 5.99 -0.02 13.22; Ge49 5.99 1.49 15.14; Ge53 1.99 1.42 15.22; Ge55 3.97 2.83 15.20; Ge57 8.02 2.84 15.20; H78 4.00 3.72 16.47; Cl84 6.00 0.24 16.96", "the surface after the step": "Ge38 4.06 4.27 13.19; Ge45 5.94 -0.18 12.96; Ge49 7.03 2.44 17.87; Ge53 2.01 1.36 15.22; Ge55 3.98 2.75 15.10; Ge57 8.28 3.20 15.69; H78 4.54 3.33 16.41; Cl84 9.11 2.53 18.75; Cl85 6.30 4.50 18.46; Cl86 5.73 1.12 14.95"}, "notes_on_the_results": {"doubts": ["By the surface after the step, Ge45–Ge49 parted too. The equation doesn't show that, and the energies include it.", "In the surface after the step Cl86 bridges Ge45 and Ge55, which the equation doesn't show."]}, "run_times": ["r²SCAN+rVV10 relaxation in VASP, with the learned potential PET-MAD choosing the steps (84 atoms): 675 s on 16 vCPUs (AMD EPYC).", "r²SCAN+rVV10 single point in VASP, after a rough start in RPBE, 13 runs (84 to 86 atoms): 251 to 1,543 s each on 32 vCPUs (AMD EPYC, Intel Xeon).", "search for the step's paths with the learned potential PET-MAD and D3(BJ), 2 runs (86 atoms): 1,269 to 5,286 s each on 16 vCPUs (AMD EPYC, Intel Xeon).", "starts for a second search with the learned potential PET-MAD and D3(BJ), 2 runs (86 atoms): 121 to 165 s each on 8 vCPUs (AMD EPYC, Intel Xeon).", "searches for saddles and their ends with a learned potential, and not DFT, 2 runs (86 atoms): 113 to 231 s each on one shared H100.", "search for the lowest product with the learned potential PET-MAD and D3(BJ) (86 atoms): 187 s on 16 vCPUs (Intel Xeon).", "r²SCAN+rVV10 relaxation in VASP, with the learned potential PET-MAD choosing the steps, 8 runs (84 to 86 atoms): 408 to 1,482 s each on 32 vCPUs (AMD EPYC, Intel Xeon).", "r²SCAN+rVV10 relaxation of a molecule in VASP, with the learned potential PET-MAD choosing the steps (2 atoms): 92 s on 8 vCPUs (AMD EPYC).", "r²SCAN+rVV10 single point of a molecule in VASP, after a rough start in RPBE (2 atoms): 130 s on 8 vCPUs (AMD EPYC).", "rev-vdW-DF2 single point of a molecule in VASP, after a rough start in RPBE (2 atoms): 137 s on 8 vCPUs (AMD EPYC).", "RPBE single point of a molecule in VASP, after a rough start in RPBE (2 atoms): 50 s on 8 vCPUs (AMD EPYC).", "HSE06-D3(BJ) single point of a molecule in VASP, after a rough start in RPBE (2 atoms): 31 s on 8 vCPUs (AMD EPYC).", "rev-vdW-DF2 single point in VASP, after a rough start in RPBE, 7 runs (84 to 86 atoms): 220 to 849 s each on 16 vCPUs (AMD EPYC, Intel Xeon).", "RPBE single point in VASP, after a rough start in RPBE, 7 runs (84 to 86 atoms): 160 to 613 s each on 16 vCPUs (AMD EPYC, Intel Xeon).", "HSE06-D3(BJ) single point in VASP, after a rough start in RPBE, 7 runs (84 to 86 atoms): 781 to 6,668 s each on 32 vCPUs (AMD EPYC, Intel Xeon).", "r²SCAN+rVV10 force constants by finite differences in VASP, 6 runs (84 to 86 atoms): 4,324 to 11,235 s each on 32 vCPUs (AMD EPYC, Intel Xeon).", "r²SCAN+rVV10 force constants by finite differences in VASP (2 atoms): 271 s on 8 vCPUs (AMD EPYC).", "single points on a second search's paths with the learned potential PET-MAD and D3(BJ) (86 atoms): 24 s on 4 vCPUs (Intel Xeon).", "r²SCAN+rVV10 search for saddles and their ends in VASP, with the learned potential PET-MAD choosing the steps (86 atoms): 44,165 s on 32 vCPUs (AMD EPYC).", "search for open lines to the bond with the learned potential PET-MAD and D3(BJ) (86 atoms): 322 s on 16 vCPUs (Intel Xeon).", "search for an intact product with the learned potential PET-MAD and D3(BJ) (86 atoms): 238 s on 16 vCPUs (Intel Xeon).", "r²SCAN+rVV10 relaxation in VASP, by BFGS steps (86 atoms): 928 s on 32 vCPUs (AMD EPYC)."]}